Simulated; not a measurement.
{"formula": "Yb3Rh2H12", "space_group": "P-3m1", "property": "electric field gradients and quadrupole couplings", "method": {"name": "r²SCAN", "program": "dft", "known_error": "In our tests on 74 crystals, 83 quadrupole couplings of various elements lay typically 10% from the measured ones, and within 25% four times in five, though small ones can be far off."}, "notes": ["The gradients are for atoms at rest. Vzz is the tensor's principal value of largest size. A coupling is the size of eQVzz/h, for the isotope's tabulated quadrupole moment Q (Stone, IAEA, INDC(NDS)-0833, 2021). A site's number counts its element's sites in the structure's order.", "Spin–orbit coupling is left out, which can move the gradients at and beside Yb. In our tests it moved some heavy elements' by next to nothing, and Bi's in Bi₂Se₃ by over half.", "Our tests had no ²H.", "The remaining notes are on the crystal's structure and ground state.", "r²SCAN binds trivalent Yb too weakly, by about 0.6 eV for each Yb atom beyond its usual error, and divalent YbCl₂ by 0.4, in our tests against measurement.", "r²SCAN puts ytterbium's filled 4f states too high, so the real gap may be much wider than r²SCAN's."], "caution": "Some of these results are doubtful; see the notes after them.", "values": {"sites": {"Yb1": {"Vzz_1e21_V_per_m2": null}, "Yb2": {"Vzz_1e21_V_per_m2": null}, "Rh": {"Vzz_1e21_V_per_m2": 0.53, "asymmetry": 0.0}, "H1": {"Vzz_1e21_V_per_m2": 0.81, "asymmetry": 0.36, "Vzz_axis": "towards a neighbouring Rh", "isotope": "2H", "quadrupole_coupling_size_MHz": 0.056, "highest_NQR_line_MHz": 0.047}, "H2": {"Vzz_1e21_V_per_m2": 0.92, "asymmetry": 0.07, "Vzz_axis": "towards a neighbouring Rh", "isotope": "2H", "quadrupole_coupling_size_MHz": 0.063, "highest_NQR_line_MHz": 0.049}}}, "structure": {"cell": {"a": 4.832, "c": 8.121}, "sites": [["Yb", "1a", 0, 0, 0], ["Yb", "2d", "1/3", "2/3", 0.364], ["Rh", "2d", "1/3", "2/3", 0.7472], ["H", "6i", 0.1715, 0.8285, 0.6269], ["H", "6i", 0.4936, 0.5064, 0.8675]], "relaxed_in": "r²SCAN", "starting_structure": "a guess, made by putting other elements into another crystal's structure, and relaxing or resizing it with learned potentials"}, "ground_state": {"method": "r²SCAN", "program": "dft", "energy_above_hull_meV_per_atom": 0, "magnetic_order": "none"}, "notes_on_the_results": {"notes": ["In 10²¹ V/m², Vzz comes out as +3.37 (asymmetry 0.00) at Yb1 and +4.51 (asymmetry 0.00) at Yb2. That isn't given as a value, since the f shell may be partly filled, and this calculation can't be relied on for which of its orbitals are filled.", "The remaining notes are on the crystal's structure and ground state.", "Spin–orbit coupling takes the ground state's density of states at the Fermi level from 0.00 to 2.53 per eV per atom."]}, "run_times": {"this_property": ["r²SCAN single point with electric field gradients, 2 runs (17 atoms): 11 s (600 k-points) and 28 s (1,352 k-points) on 16 vCPUs (Intel Xeon)."]}}